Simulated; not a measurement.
{"formula": "Al3AsSe3", "space_group": "Cm", "property": "effective masses", "method": {"name": "r²SCAN+rVV10 without spin–orbit coupling or phonons, as the bare bands' conductivity masses, averaged over each edge's carriers at 300 K", "program": "The DFT code and BoltzTraP2 26.3.1", "known_error": "In our tests against HSE06 with spin–orbit coupling, r²SCAN's mean masses were 8% off for the electrons of 12 semiconductors and 13% off for the holes of nine, which were mostly too light."}, "notes": ["A carrier's mass is the harmonic mean over directions.", "The distance to the next band is the least at one k-point, among the states within 0.1 eV of the edge.", "Coordinates of k are in the reciprocal axes of the conventional cell.", "The remaining notes are on the crystal's structure and ground state.", "The gap in r²SCAN+rVV10 is typically 20 to 30% too narrow, by our tests."], "structure": {"cell": {"a": 12.987, "b": 3.879, "c": 6.803, "beta": 99.13}, "sites": [["Al", "2a", 0, 0, 0], ["Al", "2a", 0.2304, 0, 0.7678], ["Al", "2a", 0.4935, 0, 0.5046], ["As", "2a", 0.4221, 0, 0.8142], ["Se", "2a", 0.1805, 0, 0.0788], ["Se", "2a", 0.6808, 0, 0.5493], ["Se", "2a", 0.9248, 0, 0.3109]], "relaxed_in": "r²SCAN+rVV10", "starting_structure": "a calculated one, made by putting other elements into a structure from the Materials Project or the Crystallography Open Database and relaxing it with the learned potential PET-OMat"}, "values": {"electron_mass_mₑ": 0.38, "electron_masses_by_direction_mₑ": {"along b": 0.29, "at 6° from c": 0.36, "at 6° from the normal to the bc plane": 0.57}, "electron_density_of_states_mass_mₑ": 0.6, "effective_density_of_conduction_states_at_300_K_per_cm3": 1.2e+19, "conduction_bottom_at": "zone-boundary point k = (1, 0, 0)", "distance_to_the_next_conduction_band_eV": 0.56, "hole_mass_mₑ": 0.93, "hole_masses_by_direction_mₑ": {"along b": 0.36, "at 4° from a": 2.9, "at 4° from the normal to the ab plane": 15}, "hole_density_of_states_mass_mₑ": 2.7, "effective_density_of_valence_states_at_300_K_per_cm3": 1.1e+20, "valence_top_at": "zone-boundary point k = (1, 0, 0)", "distance_to_the_next_valence_band_eV": 0.93}, "ground_state": {"method": "r²SCAN+rVV10", "program": "dft", "energy_above_hull_meV_per_atom": 13, "magnetic_order": "none"}, "run_times": {"this_property": ["r²SCAN+rVV10 single point with band energies, 2 runs (7 atoms, 60 k-points): 7 s (bands at 1 k-point) and 18 s (bands at 91 k-points) on 4 vCPUs (AMD EPYC).", "r²SCAN+rVV10 single point with band energies, 4 runs (7 atoms, 60 k-points): from 11 s (bands at 291 k-points) to 14 s (bands at 320 k-points) on 16 vCPUs (AMD EPYC), summing to 49 s.", "BoltzTraP2, band interpolation and Boltzmann transport (7 atoms, 2 bands, 605 irreducible k-points): 7 s on 4 vCPUs (Intel Xeon).", "Together these used 15 vCPU-minutes."]}}